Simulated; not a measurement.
{"material": "NiGa on ZnSe(001)", "family": "semiconductors under one contact", "design": {"semiconductor": "ZnSe", "face": "(001)", "contact": "NiGa"}, "name": "NiGa on ZnSe(001)", "semiconductor": "ZnSe", "semiconductor_face": "(001)", "contact": "NiGa", "contact_structure": "CsCl type", "contact_space_group": "Pm-3m", "spin": "none, so any magnetic order is left out", "terminating_element": null, "segregated_element": null, "method": "Periodic cells of alternating semiconductor and contact, each with two interfaces and its own orientation of the contact, which takes the strain. The learned potential PET-MAD chose each cell's endings and arrangement. Our DFT code then relaxed all but the semiconductor's middle in r²SCAN (PAW, 480 eV). A barrier joins r²SCAN's Fermi level to the bulk's HSE06 band edges through the electrostatic potential in that middle, with spin–orbit coupling in the valence edge. It and the interface energy are means of the cell's two interfaces. The interface energy is against the bulk semiconductor and the strained contact, whose strain energy is the learned potential's, at the chemical potentials given, which are in the middle of any range that is left free, and against the pure element for any added atoms. That with no reservoir has each cell at the potentials that favour it least, of those that the two crystals allow. A relaxation has settled once its forces are under 0.12 eV/Å and the next step promises under 0.03 eV, or once they are under 0.35 eV/Å and two steps have gained under 0.03 eV.", "check_against_measurements": {"summary": "The calculated electron barriers were compared with 84 published values, for cleanly laid metals and a few silicides on 16 semiconductors, and their difference between two semiconductors under one contact was 0.42 eV off (root mean square), or 0.38 eV without two partly finished cases. Diamond, SiC, GaN and ZnO were then set aside, as their barriers had been 0.6 to 1.2 eV off in separate checks of changing the contact, and on the other eleven it was 0.30 eV off, against 0.58 eV for predicting none, with barriers that were 0.16 eV too low on average, and nearly 0.4 eV on ZnS, ZnTe and CdTe. The difference between two contacts on one III–V crystal was worse than predicting none, and so was that between two nitrides or other such compounds on Si or Ge. On Ge, counting a later comparison, six of the seven contacts that were calculated under 0.35 eV measure 0.49 to 0.60. The ordered alloys, InAs, GaSb, AlSb, AlP, BP, BAs, BeTe, CdSe, the polar faces of CdS, compound contacts on any of these but Si and Ge, hole barriers, interface energies and the effect of changing the face are unchecked.", "properties": {"electron barrier": {"bar": "missed, with an error in a change of 0.42 eV, against a bar of 0.40 and 1.50 for predicting no change, once two partly finished cases are counted", "least_change_taken_as_resolved": "0.45 eV"}}, "failed": {"a barrier's change between two contacts on one III–V crystal": "an error in a change of 0.22 eV, against a bar of 0.40 and 0.17 for predicting no change", "a barrier's change between two nitrides or other such compounds on Si or Ge": "an error in a change of 0.36 eV, against a bar of 0.40 and 0.26 for predicting no change"}}, "notes": ["every interface is clean and at 0 K; the search lets the outer 3 to 4 Å of each crystal mix, which for a reactive metal can take up most or all of the contact, as that may be only 11 Å thick", "the search is short and can miss the lowest arrangement, and the barriers have no image lowering or band bending", "the k-mesh is shifted to leave out the zone's centre, so states at a band's very edge aren't sampled; a negative barrier means that the Fermi level lies in the band, and its size is rough", "VASP supplied the band edges' small steps from the k-mesh to the true extrema, and the spin–orbit shift"], "caution": "Some of these results are doubtful; see the notes after them.", "electron_barrier_eV": 0.9, "hole_barrier_eV": 1.39, "hse06_band_gap_eV": 2.29, "interface_energy_J_per_m2": 0.96, "interface_energy_with_no_reservoir_J_per_m2": 1.55, "values_are": "means over the cells", "cells_without_a_result": 0, "barrier_standard_error_eV": 0.08, "barrier_standard_error_is": "from the 0.14 eV by which such a contact's cells usually scatter", "chemical_potentials_against_the_elements_eV": {"Zn": -0.85, "Se": -0.85, "Ni": -0.36, "Ga": -0.36}, "cells": [{"contact_face": "(100)", "contact_strains_percent": [-1.6, -1.6], "area_angstrom2": 64.2, "formula": "Ga32Ni33Se36Zn32", "electron_barrier_eV": 0.78, "hole_barrier_eV": 1.51, "interface_energy_J_per_m2": 0.8, "rough_electron_barriers_at_the_semiconductors_upper_and_lower_faces_from_the_field_in_its_middle_eV": [0.72, 0.84], "k_mesh": [4, 4, 1], "largest_force_eV_per_angstrom": 0.066, "relaxation_settled": true, "thickest_mixed_layer_angstrom": 0.0, "contact_atoms": 65, "contact_atoms_over_3.6_angstrom_from_the_semiconductors": 48, "structure_from_the_learned_potential": {"lattice_angstrom": [[8.015, 0.0, 0.0], [0.0, 8.015, 0.0], [-4.0, 0.001, 36.997]], "species": ["Ni", "Ni", "Ni", "Ni", "Ni", "Ni", "Ni", "Ni", "Ga", "Ga", "Ga", "Ga", "Ga", "Ga", "Ga", "Ga", "Ni", "Ni", "Ni", "Ni", "Se", "Se", "Se", "Se", "Zn", "Zn", "Zn", "Zn", "Se", "Se", "Se", "Se", "Zn", "Zn", "Zn", "Zn", "Se", "Se", "Se", "Se", "Zn", "Zn", "Zn", "Zn", "Se", "Se", "Se", "Se", "Zn", "Zn", "Zn", "Zn", "Se", "Se", "Se", "Se", "Zn", "Zn", "Zn", "Zn", "Se", "Se", "Se", "Se", "Zn", "Zn", "Zn", "Zn", "Se", "Se", "Se", "Se", "Zn", "Zn", "Zn", "Zn", "Se", "Se", "Se", "Se", "Zn", "Zn", "Zn", "Zn", "Se", "Se", "Se", "Se", "Ni", "Ni", "Ni", "Ni", "Ni", "Ga", "Ga", "Ga", "Ga", "Ga", "Ga", "Ga", "Ga", "Ni", "Ni", "Ni", "Ni", "Ni", "Ni", "Ni", "Ni", "Ga", "Ga", "Ga", "Ga", "Ga", "Ga", "Ga", "Ga", "Ni", "Ni", "Ni", "Ni", "Ni", "Ni", "Ni", "Ni", "Ga", "Ga", "Ga", "Ga", "Ga", "Ga", "Ga", "Ga"], "cartesian_positions_angstrom": [[2.004, 2.001, -15.57], [6.013, 2.002, -15.57], [2.004, 6.012, -15.57], [6.013, 6.012, -15.57], [4.006, 4.008, -15.461], [-0.001, 4.008, -15.457], [4.008, 8.014, -15.455], [0.001, 8.015, -15.45], [0.002, 2.006, -14.039], [4.009, 2.005, -14.041], [0.002, 6.012, -14.039], [4.01, 6.012, -14.041], [2.004, 4.007, -13.983], [2.004, 8.014, -13.98], [6.011, 8.015, -13.98], [6.011, 4.007, -13.983], [-0.0, 8.017, -12.682], [4.007, 8.017, -12.684], [-0.0, 4.01, -12.684], [4.007, 4.01, -12.685], [4.008, 2.006, -11.324], [8.015, 6.013, -11.323], [8.015, 2.006, -11.323], [4.007, 6.013, -11.324], [2.003, 2.004, -9.908], [6.01, 2.004, -9.908], [6.01, 6.011, -9.908], [2.003, 6.011, -9.908], [2.006, 8.015, -8.511], [2.006, 4.008, -8.51], [6.012, 8.015, -8.51], [6.012, 4.008, -8.51], [8.016, 4.008, -7.081], [0.002, 0.002, -7.081], [4.009, 4.009, -7.08], [4.009, 0.001, -7.08], [4.007, 6.012, -5.672], [4.007, 2.005, -5.671], [-0.0, 6.012, -5.672], [-0.0, 2.004, -5.672], [6.011, 2.004, -4.25], [6.011, 6.011, -4.25], [2.004, 2.004, -4.25], [2.004, 6.011, -4.25], [6.011, 4.007, -2.834], [6.011, 8.014, -2.834], [2.004, 4.007, -2.834], [2.004, 8.014, -2.834], [0.0, 8.014, -1.417], [0.0, 4.007, -1.417], [4.007, 8.014, -1.417], [4.007, 4.007, -1.417], [0.0, 2.004, 0.0], [0.0, 6.011, 0.0], [4.007, 2.004, 0.0], [4.007, 6.011, 0.0], [2.004, 6.011, 1.417], [2.004, 2.004, 1.417], [6.011, 6.011, 1.417], [6.011, 2.004, 1.417], [2.004, 8.014, 2.834], [2.004, 4.007, 2.834], [6.011, 8.014, 2.834], [6.011, 4.007, 2.834], [4.007, 4.007, 4.25], [4.007, 8.014, 4.25], [0.0, 4.007, 4.25], [0.0, 0.0, 4.25], [4.005, 6.009, 5.679], [4.005, 2.005, 5.678], [-0.002, 6.01, 5.671], [-0.002, 2.005, 5.671], [1.997, 2.001, 7.079], [6.014, 2.001, 7.079], [1.997, 6.012, 7.079], [6.013, 6.011, 7.08], [6.023, -0.001, 8.507], [1.983, -0.001, 8.507], [6.037, 4.006, 8.519], [1.968, 4.006, 8.518], [4.001, 4.008, 9.827], [4.002, 0.001, 9.86], [8.008, 0.001, 9.932], [-0.006, 4.009, 9.979], [4.011, 6.001, 11.304], [4.011, 2.011, 11.304], [0.003, 6.029, 11.364], [0.003, 1.985, 11.365], [2.04, 1.972, 12.722], [5.986, 6.029, 12.724], [2.04, 6.03, 12.724], [5.985, 1.972, 12.723], [4.01, -0.004, 12.853], [2.001, 4.002, 13.983], [6.022, 4.002, 13.984], [0.004, 2.02, 14.07], [0.004, 5.982, 14.071], [6.083, 8.008, 14.079], [1.937, 8.009, 14.079], [4.012, 5.946, 14.148], [4.012, 2.058, 14.149], [6.046, 2.034, 15.531], [1.98, 2.036, 15.531], [1.978, 5.974, 15.532], [6.045, 5.973, 15.533], [4.013, -0.004, 15.591], [0.005, 4.003, 15.607], [0.005, -0.004, 15.609], [4.012, 4.002, 15.639], [0.006, 6.003, 17.059], [6.024, 4.004, 17.05], [0.007, 2.006, 17.059], [6.011, -0.002, 17.028], [4.014, 6.016, 17.04], [2.003, 4.005, 17.05], [4.014, 1.992, 17.041], [2.016, -0.002, 17.027], [6.016, 6.014, 18.543], [4.015, 4.005, 18.498], [6.016, 1.997, 18.544], [4.014, -0.002, 18.497], [2.014, 6.015, 18.543], [0.008, 4.005, 18.524], [2.014, 1.997, 18.543], [0.008, -0.002, 18.492], [0.008, 6.016, 20.002], [6.014, 4.007, 20.012], [0.008, 1.998, 20.002], [6.018, -0.001, 20.01], [4.016, 6.012, 20.0], [2.015, 4.007, 20.012], [4.015, 2.002, 20.0], [2.013, -0.0, 20.011]]}, "structure_relaxed_in_r2scan": {"lattice_angstrom": [[8.015, 0.0, 0.0], [0.0, 8.015, 0.0], [-4.002, -0.002, 36.91]], "species": ["Ni", "Ni", "Ni", "Ni", "Ni", "Ni", "Ni", "Ni", "Ga", "Ga", "Ga", "Ga", "Ga", "Ga", "Ga", "Ga", "Ni", "Ni", "Ni", "Ni", "Se", "Se", "Se", "Se", "Zn", "Zn", "Zn", "Zn", "Se", "Se", "Se", "Se", "Zn", "Zn", "Zn", "Zn", "Se", "Se", "Se", "Se", "Zn", "Zn", "Zn", "Zn", "Se", "Se", "Se", "Se", "Zn", "Zn", "Zn", "Zn", "Se", "Se", "Se", "Se", "Zn", "Zn", "Zn", "Zn", "Se", "Se", "Se", "Se", "Zn", "Zn", "Zn", "Zn", "Se", "Se", "Se", "Se", "Zn", "Zn", "Zn", "Zn", "Se", "Se", "Se", "Se", "Zn", "Zn", "Zn", "Zn", "Se", "Se", "Se", "Se", "Ni", "Ni", "Ni", "Ni", "Ni", "Ga", "Ga", "Ga", "Ga", "Ga", "Ga", "Ga", "Ga", "Ni", "Ni", "Ni", "Ni", "Ni", "Ni", "Ni", "Ni", "Ga", "Ga", "Ga", "Ga", "Ga", "Ga", "Ga", "Ga", "Ni", "Ni", "Ni", "Ni", "Ni", "Ni", "Ni", "Ni", "Ga", "Ga", "Ga", "Ga", "Ga", "Ga", "Ga", "Ga"], "cartesian_positions_angstrom": [[2.002, 1.996, -15.487], [6.015, 1.996, -15.486], [2.003, 6.017, -15.486], [6.015, 6.018, -15.486], [4.007, 4.007, -15.472], [0.0, 4.007, -15.469], [4.008, 8.014, -15.459], [0.001, 8.015, -15.454], [0.002, 2.005, -14.035], [4.009, 2.004, -14.038], [0.002, 6.01, -14.035], [4.009, 6.01, -14.038], [2.004, 4.007, -13.939], [2.004, 8.014, -13.931], [6.012, 8.014, -13.931], [6.012, 4.007, -13.939], [0.001, 8.015, -12.68], [4.008, 8.015, -12.684], [0.001, 4.008, -12.685], [4.008, 4.008, -12.69], [4.007, 2.006, -11.348], [8.014, 6.009, -11.346], [8.014, 2.006, -11.346], [4.007, 6.009, -11.348], [2.004, 2.005, -9.939], [6.01, 2.005, -9.939], [6.01, 6.01, -9.939], [2.004, 6.01, -9.939], [2.004, 8.015, -8.516], [2.004, 4.007, -8.514], [6.011, 8.015, -8.516], [6.011, 4.007, -8.514], [8.015, 4.008, -7.094], [0.0, 0.0, -7.096], [4.008, 4.008, -7.094], [4.008, 0.0, -7.095], [4.007, 6.012, -5.67], [4.007, 2.003, -5.67], [-0.0, 6.012, -5.671], [-0.0, 2.003, -5.671], [6.011, 2.004, -4.25], [6.011, 6.011, -4.25], [2.004, 2.004, -4.25], [2.004, 6.011, -4.25], [6.011, 4.007, -2.834], [6.011, 8.014, -2.834], [2.004, 4.007, -2.834], [2.004, 8.014, -2.834], [0.0, 8.014, -1.417], [0.0, 4.007, -1.417], [4.007, 8.014, -1.417], [4.007, 4.007, -1.417], [0.0, 2.004, 0.0], [0.0, 6.011, 0.0], [4.007, 2.004, 0.0], [4.007, 6.011, 0.0], [2.004, 6.011, 1.417], [2.004, 2.004, 1.417], [6.011, 6.011, 1.417], [6.011, 2.004, 1.417], [2.004, 8.014, 2.834], [2.004, 4.007, 2.834], [6.011, 8.014, 2.834], [6.011, 4.007, 2.834], [4.007, 4.007, 4.25], [4.007, 8.014, 4.25], [0.0, 4.007, 4.25], [0.0, 0.0, 4.25], [4.008, 6.01, 5.68], [4.007, 2.005, 5.68], [0.0, 6.011, 5.669], [0.0, 2.003, 5.669], [1.998, 1.998, 7.096], [6.016, 1.999, 7.096], [1.998, 6.014, 7.096], [6.016, 6.014, 7.096], [6.027, -0.001, 8.521], [1.988, -0.001, 8.521], [6.045, 4.006, 8.52], [1.969, 4.006, 8.52], [4.006, 4.006, 9.846], [4.007, -0.001, 9.907], [8.014, -0.001, 9.976], [-0.001, 4.007, 10.02], [4.011, 5.988, 11.334], [4.011, 2.023, 11.335], [0.004, 6.026, 11.4], [0.004, 1.987, 11.399], [2.04, 1.973, 12.742], [5.983, 6.036, 12.743], [2.04, 6.036, 12.743], [5.984, 1.973, 12.742], [4.012, -0.003, 12.883], [2.01, 4.004, 13.955], [6.015, 4.004, 13.955], [0.005, 2.01, 14.084], [0.005, 5.998, 14.084], [6.094, 8.012, 14.059], [1.93, 8.012, 14.059], [4.012, 5.952, 14.165], [4.012, 2.056, 14.165], [6.051, 2.046, 15.542], [1.975, 2.046, 15.542], [1.974, 5.963, 15.542], [6.05, 5.963, 15.541], [4.013, -0.002, 15.565], [0.006, 4.004, 15.539], [0.005, -0.003, 15.567], [4.013, 4.004, 15.605], [0.006, 5.998, 17.036], [6.031, 4.005, 17.028], [0.006, 2.011, 17.037], [6.014, -0.002, 16.998], [4.013, 6.016, 17.018], [1.995, 4.005, 17.028], [4.013, 1.993, 17.019], [2.013, -0.002, 16.998], [6.014, 6.01, 18.475], [4.013, 4.005, 18.52], [6.014, 2.0, 18.475], [4.013, -0.002, 18.509], [2.013, 6.01, 18.475], [0.006, 4.005, 18.572], [2.013, 2.0, 18.475], [0.006, -0.002, 18.502], [0.007, 6.021, 19.974], [6.01, 4.005, 19.993], [0.007, 1.99, 19.974], [6.015, -0.002, 19.981], [4.014, 6.015, 19.968], [2.016, 4.005, 19.993], [4.014, 1.996, 19.968], [2.011, -0.002, 19.981]]}}, {"contact_face": "(100)", "contact_strains_percent": [-1.6, -1.6], "area_angstrom2": 80.3, "formula": "Ga50Ni42Se45Zn40", "electron_barrier_eV": 0.94, "hole_barrier_eV": 1.35, "interface_energy_J_per_m2": 1.02, "k_mesh": [4, 4, 1], "largest_force_eV_per_angstrom": 0.05, "relaxation_settled": true, "thickest_mixed_layer_angstrom": 0.0, "contact_atoms": 92, "contact_atoms_over_3.6_angstrom_from_the_semiconductors": 72, "structure_from_the_learned_potential": {"lattice_angstrom": [[4.007, 8.015, 0.0], [-8.015, 4.007, 0.0], [-1.638, 4.577, 39.225]], "species": ["Ga", "Ga", "Ga", "Ga", "Ga", "Ga", "Ga", "Ga", "Ga", "Ga", "Ni", "Ni", "Ni", "Ni", "Ni", "Ni", "Ni", "Ni", "Ni", "Ni", "Ga", "Ga", "Ga", "Ga", "Ga", "Ga", "Ga", "Ga", "Ga", "Ga", "Ni", "Se", "Se", "Se", "Se", "Se", "Zn", "Zn", "Zn", "Zn", "Zn", "Se", "Se", "Se", "Se", "Se", "Zn", "Zn", "Zn", "Zn", "Zn", "Se", "Se", "Se", "Se", "Se", "Zn", "Zn", "Zn", "Zn", "Zn", "Se", "Se", "Se", "Se", "Se", "Zn", "Zn", "Zn", "Zn", "Zn", "Se", "Se", "Se", "Se", "Se", "Zn", "Zn", "Zn", "Zn", "Zn", "Se", "Se", "Se", "Se", "Se", "Zn", "Zn", "Zn", "Zn", "Zn", "Se", "Se", "Se", "Se", "Se", "Zn", "Zn", "Zn", "Zn", "Zn", "Se", "Se", "Se", "Se", "Se", "Zn", "Zn", "Zn", "Zn", "Zn", "Se", "Se", "Se", "Se", "Se", "Ni", "Ga", "Ga", "Ga", "Ga", "Ga", "Ga", "Ga", "Ga", "Ga", "Ga", "Ni", "Ni", "Ni", "Ni", "Ni", "Ni", "Ni", "Ni", "Ni", "Ni", "Ga", "Ga", "Ga", "Ga", "Ga", "Ga", "Ga", "Ga", "Ga", "Ga", "Ni", "Ni", "Ni", "Ni", "Ni", "Ni", "Ni", "Ni", "Ni", "Ni", "Ga", "Ga", "Ga", "Ga", "Ga", "Ga", "Ga", "Ga", "Ga", "Ga", "Ni", "Ni", "Ni", "Ni", "Ni", "Ni", "Ni", "Ni", "Ni", "Ni"], "cartesian_positions_angstrom": [[-5.887, 4.123, -16.7], [-5.509, 6.93, -16.68], [-2.251, 9.312, -16.677], [-2.979, 3.703, -16.655], [-2.595, 6.502, -16.648], [0.635, 8.904, -16.647], [-0.723, 0.534, -16.656], [-0.295, 3.345, -16.63], [-5.152, 9.75, -16.638], [0.169, 6.101, -16.608], [-4.235, 5.285, -15.306], [-4.625, 2.486, -15.27], [-3.905, 8.134, -15.28], [-3.524, 10.96, -15.269], [-7.119, 5.742, -15.224], [-0.93, 7.721, -15.159], [1.259, 4.54, -15.041], [-1.84, 2.112, -15.018], [-1.443, 4.867, -14.912], [1.782, 7.388, -14.828], [-5.866, 4.098, -13.874], [-5.456, 6.861, -13.827], [-2.652, 6.541, -13.817], [-2.259, 9.339, -13.847], [-3.18, 3.732, -13.662], [-5.027, 9.728, -13.711], [0.494, 8.987, -13.611], [-0.216, 3.288, -13.565], [-0.522, 0.514, -13.575], [0.137, 6.167, -13.547], [-3.835, 8.061, -12.546], [-0.06, 1.94, -11.456], [-3.892, 2.102, -11.443], [-3.982, 6.047, -11.313], [-4.08, 10.048, -11.262], [0.003, 5.828, -11.196], [-1.955, 9.997, -10.009], [-6.009, 6.027, -9.957], [-1.993, 2.008, -9.938], [-2.027, 6.048, -9.878], [1.987, 6.0, -9.836], [-6.004, 3.997, -8.574], [-2.009, 4.0, -8.505], [-1.98, 8.06, -8.506], [2.015, 8.045, -8.494], [-6.036, 7.976, -8.478], [-4.015, 4.009, -7.094], [-7.994, 4.003, -7.092], [-4.004, 8.016, -7.091], [0.012, 8.035, -7.067], [-0.019, 3.997, -7.056], [-0.004, 10.036, -5.666], [-4.005, 6.011, -5.681], [-4.007, 10.016, -5.679], [0.002, 1.987, -5.666], [-0.001, 6.018, -5.673], [2.004, 6.011, -4.25], [-2.004, 2.004, -4.25], [-2.004, 6.011, -4.25], [-2.004, 10.018, -4.25], [-6.011, 6.011, -4.25], [2.004, 8.014, -2.834], [-2.004, 4.007, -2.834], [-2.004, 8.014, -2.834], [-6.011, 4.007, -2.834], [-6.011, 8.014, -2.834], [-4.007, 8.014, -1.417], [0.0, 0.0, -1.417], [0.0, 4.007, -1.417], [0.0, 8.014, -1.417], [-4.007, 4.007, -1.417], [-4.007, 10.018, 0.0], [0.0, 2.004, 0.0], [0.0, 6.011, 0.0], [0.0, 10.018, 0.0], [-4.007, 6.011, 0.0], [-2.004, 6.011, 1.417], [-2.004, 10.018, 1.417], [-6.011, 6.011, 1.417], [2.004, 6.011, 1.417], [-2.004, 2.004, 1.417], [-2.004, 8.014, 2.834], [-6.011, 4.007, 2.834], [-6.011, 8.014, 2.834], [2.004, 8.014, 2.834], [-2.004, 4.007, 2.834], [0.0, 4.007, 4.25], [0.0, 8.014, 4.25], [-4.007, 4.007, 4.25], [-4.007, 8.014, 4.25], [0.0, 0.0, 4.25], [-0.001, 6.008, 5.681], [-0.02, 10.015, 5.666], [-3.99, 6.014, 5.664], [-4.011, 10.017, 5.68], [0.004, 2.003, 5.673], [-2.018, 2.02, 7.054], [-5.991, 5.996, 7.064], [2.003, 6.007, 7.091], [-2.009, 9.996, 7.095], [-2.004, 6.02, 7.094], [1.959, 8.038, 8.48], [-5.981, 3.995, 8.495], [-5.965, 7.988, 8.502], [-2.019, 4.011, 8.501], [-2.014, 8.006, 8.578], [-0.013, 0.016, 9.832], [0.032, 4.026, 9.862], [-4.004, 3.996, 9.942], [0.014, 8.015, 9.966], [-4.032, 7.962, 10.007], [-0.19, 2.004, 11.185], [-3.977, 10.088, 11.257], [0.031, 5.971, 11.302], [-3.904, 5.896, 11.449], [-4.078, 2.068, 11.473], [2.047, 5.87, 12.538], [0.143, 1.891, 13.533], [-1.486, 10.566, 13.602], [-5.043, 5.533, 13.614], [-2.735, 2.241, 13.589], [-4.295, 11.055, 13.706], [-2.289, 5.207, 13.675], [0.509, 4.691, 13.796], [-4.685, 8.29, 13.834], [0.85, 7.49, 13.835], [-1.908, 7.887, 13.888], [-6.65, 4.259, 14.828], [-1.143, 3.474, 14.913], [-3.901, 3.873, 15.051], [-1.464, 0.76, 15.045], [-6.313, 6.978, 15.124], [-0.272, 9.139, 15.259], [-3.076, 9.543, 15.268], [-3.533, 6.654, 15.279], [2.12, 5.918, 15.26], [-0.718, 6.261, 15.315], [0.101, 1.864, 16.592], [-4.283, 11.174, 16.632], [-2.645, 2.324, 16.632], [-5.143, 5.417, 16.643], [-1.494, 10.765, 16.653], [0.508, 4.623, 16.645], [-2.297, 5.017, 16.669], [-4.733, 8.282, 16.68], [0.947, 7.521, 16.682], [-1.899, 7.899, 16.71], [2.557, 8.735, 18.142], [2.11, 5.899, 18.133], [-6.353, 7.033, 18.12], [-6.742, 4.307, 18.2], [-0.249, 9.127, 18.094], [-0.659, 6.248, 18.124], [-1.059, 3.457, 18.19], [-3.124, 9.55, 18.105], [-3.534, 6.66, 18.105], [-3.894, 3.877, 18.147], [0.113, 1.88, 19.698], [-4.311, 11.111, 19.64], [-4.713, 8.289, 19.579], [-5.108, 5.495, 19.615], [-2.689, 2.262, 19.623], [0.916, 7.497, 19.612], [0.525, 4.681, 19.647], [-1.497, 10.69, 19.582], [-1.889, 7.898, 19.539], [-2.286, 5.092, 19.593], [2.487, 8.685, 21.141], [2.148, 5.881, 21.11], [-6.261, 7.09, 21.135], [-6.639, 4.252, 21.14], [-0.337, 9.1, 21.079], [-0.733, 6.328, 21.082], [-1.15, 3.498, 21.122], [-3.075, 9.481, 21.034], [-3.48, 6.712, 21.037], [-3.902, 3.875, 21.022]]}, "structure_relaxed_in_r2scan": {"lattice_angstrom": [[4.007, 8.015, 0.0], [-8.015, 4.007, 0.0], [-1.646, 4.583, 39.301]], "species": ["Ga", "Ga", "Ga", "Ga", "Ga", "Ga", "Ga", "Ga", "Ga", "Ga", "Ni", "Ni", "Ni", "Ni", "Ni", "Ni", "Ni", "Ni", "Ni", "Ni", "Ga", "Ga", "Ga", "Ga", "Ga", "Ga", "Ga", "Ga", "Ga", "Ga", "Ni", "Se", "Se", "Se", "Se", "Se", "Zn", "Zn", "Zn", "Zn", "Zn", "Se", "Se", "Se", "Se", "Se", "Zn", "Zn", "Zn", "Zn", "Zn", "Se", "Se", "Se", "Se", "Se", "Zn", "Zn", "Zn", "Zn", "Zn", "Se", "Se", "Se", "Se", "Se", "Zn", "Zn", "Zn", "Zn", "Zn", "Se", "Se", "Se", "Se", "Se", "Zn", "Zn", "Zn", "Zn", "Zn", "Se", "Se", "Se", "Se", "Se", "Zn", "Zn", "Zn", "Zn", "Zn", "Se", "Se", "Se", "Se", "Se", "Zn", "Zn", "Zn", "Zn", "Zn", "Se", "Se", "Se", "Se", "Se", "Zn", "Zn", "Zn", "Zn", "Zn", "Se", "Se", "Se", "Se", "Se", "Ni", "Ga", "Ga", "Ga", "Ga", "Ga", "Ga", "Ga", "Ga", "Ga", "Ga", "Ni", "Ni", "Ni", "Ni", "Ni", "Ni", "Ni", "Ni", "Ni", "Ni", "Ga", "Ga", "Ga", "Ga", "Ga", "Ga", "Ga", "Ga", "Ga", "Ga", "Ni", "Ni", "Ni", "Ni", "Ni", "Ni", "Ni", "Ni", "Ni", "Ni", "Ga", "Ga", "Ga", "Ga", "Ga", "Ga", "Ga", "Ga", "Ga", "Ga", "Ni", "Ni", "Ni", "Ni", "Ni", "Ni", "Ni", "Ni", "Ni", "Ni"], "cartesian_positions_angstrom": [[-5.891, 4.103, -16.741], [-5.527, 6.922, -16.706], [-2.242, 9.316, -16.703], [-2.955, 3.7, -16.695], [-2.576, 6.491, -16.671], [0.636, 8.891, -16.688], [-0.722, 0.529, -16.695], [-0.29, 3.354, -16.657], [-5.157, 9.746, -16.668], [0.163, 6.076, -16.634], [-4.225, 5.262, -15.323], [-4.58, 2.465, -15.291], [-3.921, 8.13, -15.31], [-3.543, 10.964, -15.269], [-7.143, 5.731, -15.229], [-0.899, 7.706, -15.15], [1.251, 4.553, -14.998], [-1.836, 2.101, -15.021], [-1.411, 4.852, -14.894], [1.764, 7.367, -14.857], [-5.853, 4.072, -13.914], [-5.461, 6.845, -13.849], [-2.651, 6.525, -13.831], [-2.259, 9.327, -13.887], [-3.164, 3.723, -13.676], [-5.025, 9.735, -13.702], [0.503, 8.974, -13.605], [-0.214, 3.272, -13.556], [-0.539, 0.499, -13.607], [0.136, 6.164, -13.509], [-3.839, 8.048, -12.548], [-0.057, 1.91, -11.451], [-3.885, 2.148, -11.447], [-4.004, 6.041, -11.312], [-4.073, 10.024, -11.25], [-0.006, 5.811, -11.157], [-1.943, 10.004, -10.002], [-6.015, 6.039, -9.943], [-1.99, 2.015, -9.923], [-2.043, 6.067, -9.874], [1.994, 5.99, -9.821], [-6.009, 3.999, -8.561], [-2.015, 4.011, -8.494], [-1.98, 8.068, -8.488], [2.014, 8.044, -8.481], [-6.042, 7.976, -8.448], [-4.021, 4.009, -7.098], [-7.995, 4.002, -7.095], [-4.003, 8.017, -7.086], [0.014, 8.034, -7.066], [-0.03, 3.998, -7.053], [-0.003, 10.035, -5.658], [-4.005, 6.008, -5.673], [-4.007, 10.02, -5.669], [0.001, 1.988, -5.658], [-0.002, 6.019, -5.664], [2.004, 6.011, -4.25], [-2.004, 2.004, -4.25], [-2.004, 6.011, -4.25], [-2.004, 10.018, -4.25], [-6.011, 6.011, -4.25], [2.004, 8.014, -2.834], [-2.004, 4.007, -2.834], [-2.004, 8.014, -2.834], [-6.011, 4.007, -2.834], [-6.011, 8.014, -2.834], [-4.007, 8.014, -1.417], [0.0, 0.0, -1.417], [0.0, 4.007, -1.417], [0.0, 8.014, -1.417], [-4.007, 4.007, -1.417], [-4.007, 10.018, 0.0], [0.0, 2.004, 0.0], [0.0, 6.011, 0.0], [0.0, 10.018, 0.0], [-4.007, 6.011, 0.0], [-2.004, 6.011, 1.417], [-2.004, 10.018, 1.417], [-6.011, 6.011, 1.417], [2.004, 6.011, 1.417], [-2.004, 2.004, 1.417], [-2.004, 8.014, 2.834], [-6.011, 4.007, 2.834], [-6.011, 8.014, 2.834], [2.004, 8.014, 2.834], [-2.004, 4.007, 2.834], [0.0, 4.007, 4.25], [0.0, 8.014, 4.25], [-4.007, 4.007, 4.25], [-4.007, 8.014, 4.25], [0.0, 0.0, 4.25], [-0.001, 6.008, 5.67], [-0.014, 10.016, 5.655], [-3.986, 6.014, 5.655], [-4.002, 10.018, 5.669], [0.01, 2.004, 5.661], [-2.011, 2.03, 7.047], [-5.988, 5.991, 7.058], [2.007, 6.006, 7.081], [-2.004, 9.997, 7.091], [-1.998, 6.026, 7.093], [1.966, 8.043, 8.443], [-5.974, 3.994, 8.476], [-5.949, 7.985, 8.473], [-1.999, 4.017, 8.48], [-2.0, 8.013, 8.557], [-0.015, -0.0, 9.806], [0.06, 4.041, 9.848], [-3.987, 3.992, 9.917], [0.036, 8.023, 9.947], [-4.016, 7.954, 9.984], [-0.202, 2.004, 11.128], [-3.991, 10.074, 11.236], [0.038, 5.99, 11.29], [-3.845, 5.893, 11.431], [-4.091, 2.071, 11.456], [2.045, 5.885, 12.532], [0.139, 1.896, 13.475], [-1.5, 10.582, 13.605], [-5.042, 5.535, 13.58], [-2.743, 2.248, 13.57], [-4.283, 11.062, 13.685], [-2.291, 5.198, 13.67], [0.502, 4.697, 13.788], [-4.687, 8.297, 13.861], [0.84, 7.5, 13.84], [-1.915, 7.885, 13.889], [-6.656, 4.289, 14.814], [-1.147, 3.451, 14.871], [-3.912, 3.874, 15.042], [-1.447, 0.776, 15.005], [-6.331, 6.954, 15.078], [-0.276, 9.173, 15.242], [-3.067, 9.567, 15.248], [-3.541, 6.624, 15.272], [2.122, 5.931, 15.278], [-0.731, 6.254, 15.301], [0.098, 1.876, 16.601], [-4.272, 11.192, 16.637], [-2.635, 2.33, 16.637], [-5.168, 5.423, 16.655], [-1.508, 10.774, 16.67], [0.493, 4.606, 16.649], [-2.287, 5.006, 16.681], [-4.728, 8.272, 16.685], [0.925, 7.54, 16.685], [-1.906, 7.909, 16.723], [2.556, 8.744, 18.153], [2.102, 5.904, 18.082], [-6.364, 7.034, 18.17], [-6.758, 4.32, 18.245], [-0.243, 9.14, 18.122], [-0.66, 6.244, 18.136], [-1.055, 3.444, 18.252], [-3.13, 9.566, 18.141], [-3.536, 6.645, 18.104], [-3.896, 3.874, 18.142], [0.105, 1.872, 19.748], [-4.339, 11.108, 19.667], [-4.72, 8.299, 19.59], [-5.098, 5.494, 19.639], [-2.696, 2.257, 19.656], [0.923, 7.487, 19.634], [0.53, 4.704, 19.674], [-1.495, 10.704, 19.599], [-1.893, 7.888, 19.544], [-2.298, 5.091, 19.614], [2.476, 8.675, 21.21], [2.147, 5.88, 21.18], [-6.25, 7.097, 21.15], [-6.637, 4.244, 21.16], [-0.352, 9.101, 21.08], [-0.748, 6.336, 21.114], [-1.163, 3.502, 21.131], [-3.066, 9.479, 21.022], [-3.475, 6.717, 21.061], [-3.913, 3.867, 21.066]]}}, {"contact_face": "(100)", "contact_strains_percent": [3.8, 3.8], "area_angstrom2": 80.3, "formula": "Ga45Ni41Se45Zn40", "electron_barrier_eV": 0.98, "hole_barrier_eV": 1.31, "interface_energy_J_per_m2": 1.07, "k_mesh": [4, 4, 1], "largest_force_eV_per_angstrom": 0.076, "relaxation_settled": true, "thickest_mixed_layer_angstrom": 0.0, "contact_atoms": 86, "contact_atoms_over_3.6_angstrom_from_the_semiconductors": 63, "structure_from_the_learned_potential": {"lattice_angstrom": [[4.007, 8.015, 0.0], [-8.015, 4.007, 0.0], [2.533, -2.348, 38.506]], "species": ["Ni", "Ni", "Ni", "Ni", "Ni", "Ni", "Ni", "Ni", "Ni", "Ga", "Ga", "Ga", "Ga", "Ga", "Ga", "Ga", "Ga", "Ga", "Ni", "Ni", "Ni", "Ni", "Se", "Se", "Se", "Se", "Se", "Zn", "Zn", "Zn", "Zn", "Zn", "Se", "Se", "Se", "Se", "Se", "Zn", "Zn", "Zn", "Zn", "Zn", "Se", "Se", "Se", "Se", "Se", "Zn", "Zn", "Zn", "Zn", "Zn", "Se", "Se", "Se", "Se", "Se", "Zn", "Zn", "Zn", "Zn", "Zn", "Se", "Se", "Se", "Se", "Se", "Zn", "Zn", "Zn", "Zn", "Zn", "Se", "Se", "Se", "Se", "Se", "Zn", "Zn", "Zn", "Zn", "Zn", "Se", "Se", "Se", "Se", "Se", "Zn", "Zn", "Zn", "Zn", "Zn", "Se", "Se", "Se", "Se", "Se", "Zn", "Zn", "Zn", "Zn", "Zn", "Se", "Se", "Se", "Se", "Se", "Ni", "Ga", "Ga", "Ga", "Ga", "Ga", "Ga", "Ga", "Ga", "Ga", "Ni", "Ni", "Ni", "Ni", "Ni", "Ni", "Ni", "Ni", "Ni", "Ga", "Ga", "Ga", "Ga", "Ga", "Ga", "Ga", "Ga", "Ga", "Ni", "Ni", "Ni", "Ni", "Ni", "Ni", "Ni", "Ni", "Ni", "Ga", "Ga", "Ga", "Ga", "Ga", "Ga", "Ga", "Ga", "Ga", "Ni", "Ni", "Ni", "Ni", "Ni", "Ni", "Ni", "Ni", "Ni", "Ga", "Ga", "Ga", "Ga", "Ga", "Ga", "Ga", "Ga", "Ga"], "cartesian_positions_angstrom": [[-4.374, 9.741, -15.52], [-5.878, 6.991, -15.391], [-7.413, 4.293, -15.398], [-3.346, 5.732, -15.295], [-2.001, 1.575, -15.339], [0.664, 7.072, -15.336], [-0.257, 4.404, -15.324], [-4.267, 3.105, -15.281], [-2.001, 8.164, -14.848], [-5.47, 5.114, -14.023], [0.049, 2.224, -14.029], [2.612, 7.63, -14.003], [-2.199, 10.479, -13.942], [1.674, 4.962, -13.925], [-2.351, 3.696, -13.909], [-1.076, 6.24, -13.777], [0.107, 9.03, -13.799], [-3.94, 7.424, -13.546], [-4.247, 9.712, -13.15], [-0.312, 4.162, -12.742], [-7.474, 4.144, -12.721], [-4.368, 3.709, -12.66], [-4.027, 5.798, -11.465], [0.065, 2.144, -11.389], [0.066, 9.798, -11.382], [-0.102, 6.037, -11.328], [-3.942, 10.429, -11.065], [-5.929, 6.039, -9.956], [-1.954, 1.957, -9.962], [-2.069, 5.945, -9.936], [1.934, 6.083, -9.896], [-1.889, 9.95, -9.869], [2.012, 4.031, -8.545], [-5.957, 4.022, -8.521], [-2.016, 3.955, -8.527], [-2.027, 7.953, -8.493], [1.985, 8.046, -8.454], [0.001, 3.996, -7.113], [-7.977, 4.008, -7.1], [-4.024, 8.03, -7.076], [-0.027, 8.011, -7.056], [-3.995, 4.012, -7.068], [-0.008, 10.022, -5.658], [-4.006, 6.02, -5.668], [-4.006, 10.029, -5.669], [0.006, 2.003, -5.68], [-0.0, 5.99, -5.675], [2.004, 6.011, -4.25], [-2.004, 2.004, -4.25], [-2.004, 6.011, -4.25], [-2.004, 10.018, -4.25], [-6.011, 6.011, -4.25], [2.004, 8.014, -2.834], [-2.004, 4.007, -2.834], [-2.004, 8.014, -2.834], [-6.011, 4.007, -2.834], [-6.011, 8.014, -2.834], [-4.007, 8.014, -1.417], [0.0, 0.0, -1.417], [0.0, 4.007, -1.417], [0.0, 8.014, -1.417], [-4.007, 4.007, -1.417], [-4.007, 10.018, 0.0], [0.0, 2.004, 0.0], [0.0, 6.011, 0.0], [0.0, 10.018, 0.0], [-4.007, 6.011, 0.0], [-2.004, 6.011, 1.417], [-2.004, 10.018, 1.417], [-6.011, 6.011, 1.417], [2.004, 6.011, 1.417], [-2.004, 2.004, 1.417], [-2.004, 8.014, 2.834], [-6.011, 4.007, 2.834], [-6.011, 8.014, 2.834], [2.004, 8.014, 2.834], [-2.004, 4.007, 2.834], [0.0, 4.007, 4.25], [0.0, 8.014, 4.25], [-4.007, 4.007, 4.25], [-4.007, 8.014, 4.25], [0.0, 0.0, 4.25], [-0.022, 6.02, 5.667], [0.018, 10.009, 5.666], [-4.008, 6.018, 5.679], [-4.008, 10.018, 5.672], [-0.004, 1.996, 5.679], [1.986, 6.022, 7.059], [-1.987, 10.007, 7.058], [-6.012, 6.011, 7.087], [-2.001, 1.959, 7.1], [-2.011, 6.054, 7.1], [-2.008, 4.005, 8.457], [-5.97, 3.979, 8.483], [1.958, 4.034, 8.482], [-2.004, 8.062, 8.559], [1.994, 7.967, 8.562], [-3.963, 3.954, 9.897], [-3.941, 11.952, 9.889], [-0.051, 4.055, 9.896], [-4.082, 8.087, 9.889], [-0.007, 8.008, 10.03], [-4.057, 6.067, 11.191], [0.079, 1.947, 11.188], [-3.991, 2.071, 11.423], [-0.038, 5.937, 11.42], [-4.02, 10.019, 11.461], [-5.995, 6.016, 12.566], [-2.725, 2.586, 13.545], [-1.313, 5.429, 13.543], [2.682, 6.551, 13.593], [-2.724, 9.468, 13.596], [-0.014, 1.418, 13.644], [-3.928, 6.62, 13.633], [0.038, 8.013, 13.697], [-5.386, 3.991, 13.697], [1.338, 3.994, 13.711], [2.095, 8.58, 14.804], [-2.014, 7.49, 14.798], [-3.288, 4.542, 14.958], [-0.802, 3.46, 14.938], [-4.669, 8.639, 15.07], [-3.394, 11.375, 15.067], [-0.772, 10.023, 15.077], [0.72, 5.974, 15.067], [-5.899, 6.019, 15.121], [-2.716, 2.567, 16.351], [-1.344, 5.428, 16.35], [-3.883, 6.659, 16.382], [0.026, 1.418, 16.36], [0.063, 8.031, 16.383], [2.689, 6.654, 16.408], [-2.742, 9.355, 16.418], [-5.321, 3.996, 16.417], [1.258, 3.97, 16.41], [2.128, 8.692, 17.745], [-3.352, 11.426, 17.77], [-0.753, 9.971, 17.777], [0.67, 6.017, 17.736], [-4.76, 8.602, 17.783], [-1.915, 7.407, 17.769], [-0.814, 3.342, 17.727], [-5.893, 6.026, 17.75], [-3.293, 4.643, 17.739], [-2.735, 2.612, 19.109], [0.083, 1.416, 19.11], [-5.326, 4.006, 19.103], [0.125, 8.045, 19.111], [2.673, 6.669, 19.105], [-2.775, 9.342, 19.112], [-1.333, 5.355, 19.097], [1.231, 3.964, 19.099], [-3.9, 6.693, 19.119], [2.166, 8.704, 20.499], [-3.36, 11.398, 20.433], [-0.771, 9.987, 20.461], [0.664, 5.987, 20.438], [-4.862, 8.661, 20.46], [-1.823, 7.375, 20.442], [-0.771, 3.346, 20.462], [-5.883, 6.047, 20.478], [-3.322, 4.642, 20.441], [-2.74, 2.611, 21.814], [0.152, 1.418, 21.858], [-5.38, 3.998, 21.8], [0.176, 8.015, 21.864], [2.574, 6.678, 21.849], [-2.807, 9.31, 21.75], [-1.298, 5.346, 21.87], [1.228, 3.996, 21.904], [-3.878, 6.736, 21.793]]}, "structure_relaxed_in_r2scan": {"lattice_angstrom": [[4.007, 8.015, 0.0], [-8.015, 4.007, 0.0], [2.526, -2.357, 38.539]], "species": ["Ni", "Ni", "Ni", "Ni", "Ni", "Ni", "Ni", "Ni", "Ni", "Ga", "Ga", "Ga", "Ga", "Ga", "Ga", "Ga", "Ga", "Ga", "Ni", "Ni", "Ni", "Ni", "Se", "Se", "Se", "Se", "Se", "Zn", "Zn", "Zn", "Zn", "Zn", "Se", "Se", "Se", "Se", "Se", "Zn", "Zn", "Zn", "Zn", "Zn", "Se", "Se", "Se", "Se", "Se", "Zn", "Zn", "Zn", "Zn", "Zn", "Se", "Se", "Se", "Se", "Se", "Zn", "Zn", "Zn", "Zn", "Zn", "Se", "Se", "Se", "Se", "Se", "Zn", "Zn", "Zn", "Zn", "Zn", "Se", "Se", "Se", "Se", "Se", "Zn", "Zn", "Zn", "Zn", "Zn", "Se", "Se", "Se", "Se", "Se", "Zn", "Zn", "Zn", "Zn", "Zn", "Se", "Se", "Se", "Se", "Se", "Zn", "Zn", "Zn", "Zn", "Zn", "Se", "Se", "Se", "Se", "Se", "Ni", "Ga", "Ga", "Ga", "Ga", "Ga", "Ga", "Ga", "Ga", "Ga", "Ni", "Ni", "Ni", "Ni", "Ni", "Ni", "Ni", "Ni", "Ni", "Ga", "Ga", "Ga", "Ga", "Ga", "Ga", "Ga", "Ga", "Ga", "Ni", "Ni", "Ni", "Ni", "Ni", "Ni", "Ni", "Ni", "Ni", "Ga", "Ga", "Ga", "Ga", "Ga", "Ga", "Ga", "Ga", "Ga", "Ni", "Ni", "Ni", "Ni", "Ni", "Ni", "Ni", "Ni", "Ni", "Ga", "Ga", "Ga", "Ga", "Ga", "Ga", "Ga", "Ga", "Ga"], "cartesian_positions_angstrom": [[-4.324, 9.728, -15.518], [-5.833, 7.043, -15.333], [-7.483, 4.297, -15.407], [-3.37, 5.72, -15.252], [-1.992, 1.551, -15.343], [0.614, 7.129, -15.301], [-0.204, 4.416, -15.339], [-4.222, 3.13, -15.292], [-2.056, 8.142, -14.826], [-5.508, 5.082, -14.017], [0.042, 2.237, -14.027], [2.593, 7.606, -13.982], [-2.19, 10.484, -13.951], [1.665, 5.018, -13.905], [-2.314, 3.706, -13.907], [-1.102, 6.208, -13.801], [0.082, 9.063, -13.824], [-3.957, 7.394, -13.517], [-4.218, 9.694, -13.159], [-0.278, 4.171, -12.72], [-7.498, 4.137, -12.711], [-4.33, 3.686, -12.687], [-4.028, 5.776, -11.451], [0.066, 2.134, -11.381], [0.067, 9.782, -11.38], [-0.092, 6.073, -11.335], [-3.974, 10.412, -11.072], [-5.931, 6.035, -9.952], [-1.956, 1.96, -9.968], [-2.055, 5.938, -9.94], [1.916, 6.078, -9.891], [-1.904, 9.956, -9.89], [2.011, 4.028, -8.535], [-5.961, 4.016, -8.512], [-2.016, 3.953, -8.515], [-2.027, 7.957, -8.498], [1.983, 8.05, -8.444], [0.0, 3.996, -7.113], [-7.98, 4.005, -7.1], [-4.022, 8.028, -7.081], [-0.032, 8.014, -7.06], [-3.996, 4.01, -7.068], [-0.008, 10.02, -5.654], [-4.005, 6.02, -5.663], [-4.005, 10.025, -5.666], [0.007, 2.003, -5.674], [-0.001, 5.994, -5.671], [2.004, 6.011, -4.25], [-2.004, 2.004, -4.25], [-2.004, 6.011, -4.25], [-2.004, 10.018, -4.25], [-6.011, 6.011, -4.25], [2.004, 8.014, -2.834], [-2.004, 4.007, -2.834], [-2.004, 8.014, -2.834], [-6.011, 4.007, -2.834], [-6.011, 8.014, -2.834], [-4.007, 8.014, -1.417], [0.0, 0.0, -1.417], [0.0, 4.007, -1.417], [0.0, 8.014, -1.417], [-4.007, 4.007, -1.417], [-4.007, 10.018, 0.0], [0.0, 2.004, 0.0], [0.0, 6.011, 0.0], [0.0, 10.018, 0.0], [-4.007, 6.011, 0.0], [-2.004, 6.011, 1.417], [-2.004, 10.018, 1.417], [-6.011, 6.011, 1.417], [2.004, 6.011, 1.417], [-2.004, 2.004, 1.417], [-2.004, 8.014, 2.834], [-6.011, 4.007, 2.834], [-6.011, 8.014, 2.834], [2.004, 8.014, 2.834], [-2.004, 4.007, 2.834], [0.0, 4.007, 4.25], [0.0, 8.014, 4.25], [-4.007, 4.007, 4.25], [-4.007, 8.014, 4.25], [0.0, 0.0, 4.25], [-0.017, 6.022, 5.659], [0.018, 10.008, 5.657], [-4.003, 6.02, 5.671], [-4.008, 10.019, 5.664], [-0.006, 1.995, 5.671], [1.987, 6.034, 7.058], [-1.986, 10.0, 7.053], [-6.012, 6.013, 7.077], [-2.003, 1.957, 7.102], [-2.005, 6.06, 7.101], [-2.002, 4.008, 8.439], [-5.969, 3.982, 8.455], [1.962, 4.036, 8.456], [-2.0, 8.063, 8.549], [1.995, 7.973, 8.556], [-3.965, 3.98, 9.874], [-3.925, 11.955, 9.879], [-0.039, 4.04, 9.88], [-4.09, 8.086, 9.879], [-0.008, 8.013, 10.03], [-4.026, 6.072, 11.185], [0.053, 1.949, 11.18], [-3.97, 2.1, 11.392], [-0.065, 5.927, 11.394], [-4.025, 10.02, 11.448], [-5.992, 6.022, 12.542], [-2.744, 2.567, 13.545], [-1.318, 5.454, 13.546], [2.652, 6.568, 13.589], [-2.721, 9.452, 13.588], [0.01, 1.442, 13.638], [-3.916, 6.618, 13.623], [0.069, 8.009, 13.76], [-5.392, 3.994, 13.662], [1.309, 3.968, 13.695], [2.142, 8.6, 14.82], [-2.011, 7.505, 14.816], [-3.316, 4.519, 14.94], [-0.856, 3.477, 14.893], [-4.683, 8.64, 15.02], [-3.407, 11.364, 15.023], [-0.804, 10.028, 15.059], [0.724, 5.934, 15.054], [-5.817, 6.017, 15.136], [-2.741, 2.558, 16.338], [-1.349, 5.426, 16.332], [-3.865, 6.677, 16.384], [0.064, 1.427, 16.337], [0.084, 8.031, 16.395], [2.683, 6.651, 16.393], [-2.762, 9.361, 16.414], [-5.33, 3.991, 16.399], [1.248, 3.933, 16.389], [2.171, 8.7, 17.698], [-3.342, 11.432, 17.753], [-0.782, 9.985, 17.791], [0.674, 5.983, 17.719], [-4.8, 8.607, 17.766], [-1.894, 7.41, 17.741], [-0.844, 3.355, 17.673], [-5.852, 6.013, 17.752], [-3.298, 4.626, 17.727], [-2.732, 2.599, 19.123], [0.084, 1.421, 19.12], [-5.326, 4.009, 19.13], [0.15, 8.05, 19.12], [2.659, 6.688, 19.118], [-2.79, 9.324, 19.125], [-1.333, 5.343, 19.109], [1.214, 3.949, 19.121], [-3.888, 6.71, 19.139], [2.207, 8.73, 20.558], [-3.362, 11.37, 20.464], [-0.8, 10.001, 20.499], [0.646, 5.968, 20.491], [-4.914, 8.695, 20.504], [-1.773, 7.367, 20.459], [-0.799, 3.332, 20.503], [-5.86, 6.051, 20.496], [-3.313, 4.637, 20.487], [-2.76, 2.613, 21.869], [0.189, 1.416, 21.9], [-5.368, 4.012, 21.848], [0.188, 8.045, 21.895], [2.563, 6.7, 21.883], [-2.834, 9.268, 21.788], [-1.296, 5.325, 21.913], [1.208, 3.979, 21.954], [-3.866, 6.754, 21.83]]}}], "notes_on_the_results": {"notes": ["in cells 1, 2 and 3 the two interfaces together are rich in the semiconductor's anions, as the search could choose among a face's endings and add atoms; a real contact with fewer to draw on could have another barrier", "the search could add or remove atoms at the chemical potentials given, as if from a reservoir, and the interface energy includes what that gained; had the two crystals been their only source, with pure elements left over, the same cells would give 1.55 J/m², or less if those elements reacted in turn", "the calculated gap is 0.2 to 0.4 eV narrower than the measured one"]}, "run_times": ["structure search with the learned potential PET-MAD, 4 runs (105 to 177 atoms): 526 to 1,196 s each on 16 vCPUs (AMD EPYC).", "r²SCAN relaxation in our DFT code, 3 runs (133 to 177 atoms): 199 to 626 s each on 16 vCPUs (Intel Xeon).", "r²SCAN single point in our DFT code (133 atoms): 915 s on 16 vCPUs (AMD EPYC).", "r²SCAN single point in our DFT code, 2 runs (171 to 177 atoms): 259 to 436 s each on 60 vCPUs (AMD EPYC)."]}